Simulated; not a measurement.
{"formula": "Sr(NO3)2", "space_group": "Pa-3", "property": "the elastic constants, and the bulk, shear and Young's moduli", "method": {"name": "small strains, starting from the crystal as relaxed in optB86b-vdW", "program": "VASP 6.6.1", "run_in": "optB86b-vdW", "as_run": ["VASP strained the relaxed crystal, in optB86b-vdW."], "in_general": "The cell is strained slightly along each independent direction, its atoms are relaxed, and the elastic constants are read from the stresses, in the ground state's own method and magnetic order. The moduli are Hill's means for a dense polycrystal at 0 K. They say how a perfect crystal gives at first, and nothing of when it yields or breaks. Our DFT code, VASP or ABINIT gives the forces and stresses, and our own scripts fit the constants to them. Outside our DFT code they also relax the atoms, and they correct VASP's stress for its cutoff."}, "notes": ["VASP strained the relaxed crystal, in optB86b-vdW."], "values": {"bulk_modulus_in_GPa": 37, "shear_modulus_in_GPa": 14, "Young's_modulus_in_GPa": 37}, "structure": {"cell": {"a": 7.753}, "sites": [["Sr", "4a", 0, 0, 0], ["N", "8c", 0.3442, 0.3442, 0.3442], ["O", "24d", 0.0231, 0.7272, 0.7823]], "relaxed_in": "optB86b-vdW", "starting_structure": "a measured one from the Crystallography Open Database"}, "notes_on_the_results": {"notes": ["Elastic constants in GPa (atoms relaxed under strains of about 1%): C₁₁ = 47.7, C₁₂ = 31.2, C₄₄ = 19.9.", "A polycrystal, by Hill's mean: bulk modulus 36.7 GPa, shear modulus 14.0 GPa, Young's modulus 37.2 GPa, Poisson's ratio 0.33."]}, "run_times": {"this_calculation": ["The learned potential PET-OMat, finite-difference Hessian to precondition DFT's relaxation, 3 runs (36 atoms): 13 to 17 s each on 4 vCPUs (AMD EPYC), summing to 46 s.", "VASP, optB86b-vdW relaxation in a fixed cell for the elastic constants, 3 runs (36 atoms, 54 k-points): from 3.7 min (2 steps) to 18 min (5 steps) on 32 vCPUs, summing to 29 min.", "Together these used 16 vCPU-hours."]}}